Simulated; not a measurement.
{"formula": "Sc3Si", "space_group": "P4_2/n", "property": "orbital make-up of the electronic states", "method": {"name": "r²SCAN, with Löwdin's projections of the states", "program": "our DFT code", "known_error": "In our tests on 61 crystals, our DFT code and VASP agreed within 0.05 eV on a centre and 1 point on a share nine times in ten, but another choice of orbitals often changes a share by 10 to 60% of itself, and typically moves a centre by 0.1 eV, or by 0.3 for an early metal's d and 0.7 for a metal's p."}, "notes": ["Our DFT code projects the states on free atoms' orbitals, made orthogonal by Löwdin's method, and our own script averages over energy, so counts and shares are approximate.", "A shell's centre is the mean energy of the middle 80% of its filled states, over all its element's atoms, and its marks are the means around their 10% and 90% points. Its count includes its share of the bonds, so a formally empty shell has one too.", "Energies are from the Fermi level, and states are counted down to −17 eV. A shell may have gaps between its marks, so its centre is a mean and needn't be a level. Weight in a distant band can pull a mark far out, and the centre too.", "Densities of states are of both spins, and are converged to about 5%, except beside narrow peaks and in dips. Those at the Fermi level are averaged over about 0.1 eV, so beside a steep edge they take in its tail.", "The rest of the states lies in shells that aren't named, such as most elements' outer s, or in no orbital, as between the atoms. Most metals' empty p shells aren't projected on, so their neighbours' counts and shares take in part of that weight.", "The d shell of Sc is wide enough to take in part of the neighbours' states, so its weight in the filled states and at the Fermi level can be too high."], "caution": "The crystal's structure or ground state is in some doubt; see the notes after the results.", "structure": {"origin_choice": 2, "cell": {"a": 11.06, "c": 5.64}, "sites": [["Sc", "8g", 0.034, 0.5834, 0.2279], ["Sc", "8g", 0.1114, 0.2106, 0.0313], ["Sc", "8g", 0.1344, 0.6651, 0.7147], ["Si", "8g", 0.0484, 0.2006, 0.5341]], "relaxed_in": "r²SCAN", "starting_structure": "a calculated one from the Alexandria database"}, "values": {"filled_shells": {"Sc 3d": {"electrons_per_atom": 1.8, "centre_eV": -1.18, "lower_mark_eV": -3.9, "upper_mark_eV": -0.2}, "Si 3p": {"electrons_per_atom": 3.5, "centre_eV": -2.43, "lower_mark_eV": -3.8, "upper_mark_eV": -1.1}}, "states_at_the_fermi_level_per_eV_per_atom": 0.94, "mean_states_per_eV_per_atom_in_ranges_from_the_fermi_level": {"−1.5 to 0 eV": 0.85, "−0.3 to 0 eV": 0.99, "0 to 0.3 eV": 1.05, "0 to 1.5 eV": 1.05}, "shares_at_the_fermi_level_percent": {"Sc 3d": 84, "Si 3p": 4, "the rest": 12}, "states_at_the_fermi_level_per_eV_per_atom_of_its_element": {"Sc 3d": 1.05, "Si 3p": 0.14}}, "ground_state": {"method": "r²SCAN", "program": "our DFT code", "energy_above_hull_meV_per_atom": 36, "magnetic_order": "ferromagnetic", "kind_of_order_is_decided_in_this_method": false}, "notes_on_the_results": {"notes": ["Within 1.5 eV of the Fermi level the density of states, per eV and atom and averaged over about 0.1 eV, is highest (1.18) at +0.70 eV. Within 1.5 eV of the Fermi level it is lowest (0.31) at −1.40 eV.", "The remaining notes are on the crystal's structure and ground state.", "The magnetic order is undecided, since the lowest states are too close to rank with confidence. DFT often gives a metal weak moments that the real one lacks, so this one's may not be real."]}, "run_times": {"this_property": ["Our DFT code, r²SCAN single point with density of states (32 atoms, 112 k-points, 432-point k-mesh for the density of states, spin-polarised): 5.6 min on 16 vCPUs (AMD EPYC)."]}}